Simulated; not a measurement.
{"formula": "CdS", "space_group": "P6_3mc", "property": "point defect", "of": {"defect": "F on S's site", "site": ["S", "2b", "1/3", "2/3", 0.4382]}, "method": {"name": "HSE06 supercell at one k-point, with the atoms held where r²SCAN+rVV10 left them after a search in PBEsol, and corrected for its size", "program": "VASP 6.6.1, with our DFT code for the band gap and the permittivities, and pydefect 0.10.1 for the correction", "known_error": "Twenty donors' levels were 0.13 eV from measured ones on average, but the eight deeper than 0.1 eV were 0.3 off and the worst 1.2."}, "notes": ["Charges from +1 to −1 were calculated, in a supercell of 56 atoms whose images lie 11.0 Å apart. There, at one mean-value k-point, away from Γ, VASP relaxed 14 defect structures with PBEsol, and then, with r²SCAN+rVV10, the best at each charge that the defect held. A relaxation stops, often at its first step in the second functional, once it is predicted to gain under 4 meV more in the first or 8 meV in the second, and that gain is counted. One that runs out of steps may have up to 50 meV left. The size correction (after Kumagai and Oba) uses a static permittivity of 8.7 to 9.0 by axis. Of two sites it is on the one that is lowest at a charge of +1, by 0.04 eV in PBEsol. Its other charges were started only there, and on another site its levels may differ.", "Only the nearest neighbours are listed, so longer bonds may be left out.", "A shallow level's depth isn't the hybrid's own, since the model takes its mass and permittivity from the study in r²SCAN.", "The remaining notes are on the crystal's structure and ground state.", "A crystal with this formula and space group has been made, but this one began from another, predicted structure, and needn't have the same arrangement of atoms.", "The gap in r²SCAN+rVV10 is typically 20 to 30% too narrow, by our tests."], "caution": "Some of these results are doubtful; see the notes after them.", "structure": {"cell": {"a": 4.141, "c": 13.489}, "sites": [["Cd", "2a", 0, 0, 0], ["Cd", "2b", "1/3", "2/3", 0.2502], ["S", "2a", 0, 0, 0.188], ["S", "2b", "1/3", "2/3", 0.4382]], "relaxed_in": "r²SCAN+rVV10", "starting_structure": "a calculated one from the Alexandria database"}, "values": {"host_band_gap_eV": 2.18, "stable_charges": [1, 0], "transition_levels": [{"charges": "+1/0", "above_valence_band_eV": 2.16, "below_conduction_band_eV": 0.03, "kind": "shallow donor"}]}, "ground_state": {"method": "r²SCAN+rVV10", "program": "our DFT code", "energy_above_hull_meV_per_atom": 0, "magnetic_order": "none"}, "notes_on_the_results": {"notes": ["VASP then ran HSE06 on four of the defect's structures and on the perfect cell, with the atoms held. Those are the states that were stable in r²SCAN or might become so, and the hybrid hasn't tested any other charge. The valence-band top is the perfect cell's highest level, moved by r²SCAN's step from its k-point to the true top, and the gap of 2.2 eV is HSE06's by our DFT code.", "As the Fermi level rises through the gap, the defect's charge goes from +1 to 0. (+1/0) is shallow: no deeper state of its electron was found, and a hydrogen-like model with a calculated band mass of 0.16 free-electron masses binds it by roughly 0.029 eV. No negative state was found to be stable in the gap (though the crossing (+1/−1) lies only 0.09 eV inside the conduction band).", "Counting from the valence-band top, the study from r²SCAN+rVV10's energies, in the same gap, has (+1/−1) at 2.01 eV.", "At a charge of +1, it has 3 Cd at 2.34 to 2.38 Å, where S had 4 Cd at 2.53 Å (of which 1 Cd is now 3.44 Å away), and lies 0.4 Å off the site.", "These further numbers aren't settled. Another state at a charge of 0 isn't counted, since a carrier has a wide orbital, which in so small a cell gains too much by exchange with itself. If it is counted, then by HSE06's own states, at +1, 0 and −1, (+1/0) lies 0.25 eV inside the conduction band. The energy of so spread an electron depends on the cell. At its one k-point, the perfect crystal's lowest empty level lies 0.92 eV above the conduction-band bottom, and the electron gains up to 0.09 eV by exchange with itself."]}, "run_times": {"this_property": ["Our DFT code, r²SCAN single point, 2 runs (8 atoms): 5 s (72 k-points) and 13 s (243 k-points) on 4 vCPUs (AMD EPYC).", "Our DFT code, r²SCAN single point with band energies, 3 runs (8 atoms): from 8 s (72 k-points, bands at 46 k-points) to 10 s (147 k-points, bands at 4 k-points) on 4 vCPUs (AMD EPYC), summing to 27 s.", "Our DFT code, HSE06 single point (8 atoms, 72 k-points): 27 s on 16 vCPUs (AMD EPYC).", "Our DFT code, r²SCAN DFPT Γ-point phonons, permittivity and Born charges with their ground state (8 atoms, 98 k-points, 300-point k-mesh for the density and further k-points of its own for the field's response): 65 s on 16 vCPUs (AMD EPYC).", "pydefect, finite-size charge corrections, 17 runs: 2 to 4 s each on 4 vCPUs, summing to 42 s.", "Its runs, timed or not, include those on the perfect crystal, and the semilocal search for the defect's structures."]}}